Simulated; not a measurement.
{"material": "amorphous Mg₀.₆Zr₀.₄O₁.₄ on Ge₇Sn", "family": "amorphous insulators on silicon, germanium and other cubic channels", "design": {"channel": "Ge7Sn", "host": "Mg", "guest": "Zr", "share": 0.4, "nitrogen": 0}, "what": "one periodic stack of amorphous Mg₀.₆Zr₀.₄O₁.₄ and Ge₇Sn(001), with two interfaces", "formula": "Mg36Sn12Zr24Ge76O100", "method": "A stack is periodic, with two abrupt interfaces on Ge₇Sn(001), and has no native oxide, interlayer, hydrogen or fixed charge. The insulator has just enough extra anions to take the electrons of the faces' cut bonds. The channel is an unstrained, ordered cell of eight atoms, and not a random alloy. The insulator was melted and quenched between the faces by the learned potential PET-MAD, with every mass set to 25 u, under restraints that keep the channel whole, its back bonds free of anions, the anions apart and the film unpolarised. Then r²SCAN relaxed it for up to about eight steps at one k-point, with the channel's inner planes held, and lined up the two sides by the potentials at their atoms. The insulator's edges are medians over 6 cells of the glass alone, which PET-MAD quenched and r²SCAN relaxed. They are from PBE0 with 1/ε∞ of exact exchange, in one snapshot of PET-MAD's zero-point and 300 K vibrations. The channel's edges are HSE06's at r²SCAN's lattice, with the valence edge raised as spin–orbit coupling raises r²SCAN's. The code is our DFT code, but for the channel's lattice and spin–orbit shift and the glass's ε∞, which are VASP's.", "check_against_measurements": {"summary": "This method failed its check, against internal photoemission from one group on 12 channels and photoemission from seven groups on silicon. Between channels, a change in the insulator's conduction edge over the channel's valence edge was 0.68 eV off (root mean square), where 0.5 was allowed and predicting no change gives 0.70. A change of insulator was 0.69 eV off for electrons, against 0.64, and 0.87 for holes, against 0.92. Without silica, both were about twice as far off as predicting no change. Against internal photoemission, the conduction edges of insulators other than silica lay 0.5 eV too low on silicon, on average, and 0.5 eV too high on germanium. Barriers for holes were 0.7 eV too high on average, and Al₂O₃'s and HfO₂'s on silicon 0.9 to 2.3 eV too high. Nine of the alloy channels weren't compared, SiGe among them. The channel's gap, which the barrier for electrons subtracts, is unchecked, as are the density, the permittivity and the bonds.", "properties": {}}, "caveats": ["The potential feels no long-range field, and it sets where the ions near the interface end up, and so the interface's dipole. Melting eight pairs again in r²SCAN moved their mean barriers by up to 0.7 eV, and the standard errors leave that out.", "A stack has a gap if r²SCAN gives it over 0.3 eV at its one k-point. The others are averaged in, and the mean is unsound if they are the majority.", "By our own rule, a cell is partly crystallised if its cations' strongest Bragg peak is over half a perfect crystal's. Glassy ones have 0.15 to 0.4 of it, and some lie between.", "The hybrid's gaps of these glasses can miss those of real films by about 2 eV either way. Silica's is 9.9 eV against a measured 8.9 (Afanas'ev and Stesmans, 2000)."], "caution": "Some of these results are doubtful; see the notes after them.", "this_stack": {"electron_barrier_ev": 3.156, "hole_barrier_ev": 2.842, "r2scan_gap_at_one_k_point_ev": 0.608}, "mean_of_all_stacks": {"electron_barrier_ev": 2.922, "hole_barrier_ev": 3.078, "percent_with_a_gap": 100.0}, "partly_crystallised": false, "strongest_bragg_peak_of_the_cations": 0.27, "mean_atom_of_the_channel_faces": {"bonds_to_insulator_anions": 2.0, "bonds_to_insulator_cations": 0.125, "bonds_along_the_face": 0.0, "share_with_under_four_bonds": 0.0}, "largest_force_left_ev_angstrom": 0.063, "quench_ps": 14.1, "structure_from_learned_potential": {"lattice_angstrom": [[11.592, 0.0, 0.0], [0.0, 11.592, 0.0], [0.0, 0.0, 32.4]], "sites_fractional": [["Ge", 0.9884, 0.9772, 0.4459], ["Ge", 0.2749, 0.2745, 0.4539], ["Ge", 0.0188, 0.4764, 0.4464], ["Ge", 0.2085, 0.7126, 0.4594], ["Ge", 0.5526, 0.0202, 0.4561], ["Ge", 0.7415, 0.2584, 0.4505], ["Ge", 0.4851, 0.4769, 0.4499], ["Ge", 0.7691, 0.7776, 0.446], ["Ge", 0.1449, 0.367, 0.4009], ["Sn", 0.3806, 0.1139, 0.4114], ["Ge", 0.122, 0.8568, 0.4059], ["Sn", 0.3765, 0.6383, 0.4096], ["Ge", 0.6173, 0.3718, 0.4026], ["Sn", 0.8866, 0.1395, 0.4046], ["Ge", 0.6363, 0.8858, 0.4023], ["Sn", 0.8754, 0.6134, 0.4067], ["Ge", 0.0133, 0.2593, 0.3565], ["Ge", 0.2459, 0.9897, 0.3621], ["Ge", 0.9989, 0.7455, 0.3581], ["Ge", 0.2551, 0.5055, 0.3589], ["Ge", 0.4973, 0.2449, 0.359], ["Ge", 0.7548, 0.0077, 0.3577], ["Ge", 0.5074, 0.7603, 0.3601], ["Ge", 0.7428, 0.494, 0.3587], ["Ge", 0.125, 0.125, 0.3145], ["Ge", 0.375, 0.375, 0.3145], ["Ge", 0.125, 0.625, 0.3145], ["Ge", 0.375, 0.875, 0.3145], ["Ge", 0.625, 0.125, 0.3145], ["Ge", 0.875, 0.375, 0.3145], ["Ge", 0.625, 0.625, 0.3145], ["Ge", 0.875, 0.875, 0.3145], ["Ge", 0.0041, 0.9959, 0.2713], ["Ge", 0.2459, 0.2541, 0.2713], ["Ge", 0.0041, 0.4959, 0.2713], ["Ge", 0.2459, 0.7541, 0.2713], ["Ge", 0.5041, 0.9959, 0.2713], ["Ge", 0.7459, 0.2541, 0.2713], ["Ge", 0.5041, 0.4959, 0.2713], ["Ge", 0.7459, 0.7541, 0.2713], ["Ge", 0.125, 0.375, 0.2251], ["Sn", 0.375, 0.125, 0.2251], ["Ge", 0.125, 0.875, 0.2251], ["Sn", 0.375, 0.625, 0.2251], ["Ge", 0.625, 0.375, 0.2251], ["Sn", 0.875, 0.125, 0.2251], ["Ge", 0.625, 0.875, 0.2251], ["Sn", 0.875, 0.625, 0.2251], ["Ge", 0.0041, 0.2541, 0.1789], ["Ge", 0.2459, 0.9959, 0.1789], ["Ge", 0.0041, 0.7541, 0.1789], ["Ge", 0.2459, 0.4959, 0.1789], ["Ge", 0.5041, 0.2541, 0.1789], ["Ge", 0.7459, 0.9959, 0.1789], ["Ge", 0.5041, 0.7541, 0.1789], ["Ge", 0.7459, 0.4959, 0.1789], ["Ge", 0.125, 0.125, 0.1356], ["Ge", 0.375, 0.375, 0.1356], ["Ge", 0.125, 0.625, 0.1356], ["Ge", 0.375, 0.875, 0.1356], ["Ge", 0.625, 0.125, 0.1356], ["Ge", 0.875, 0.375, 0.1356], ["Ge", 0.625, 0.625, 0.1356], ["Ge", 0.875, 0.875, 0.1356], ["Ge", 0.0029, 0.9955, 0.0951], ["Ge", 0.2526, 0.2528, 0.0917], ["Ge", 0.0073, 0.4926, 0.0903], ["Ge", 0.2418, 0.7611, 0.0897], ["Ge", 0.506, 0.9973, 0.0897], ["Ge", 0.7381, 0.2637, 0.0909], ["Ge", 0.4933, 0.5105, 0.0914], ["Ge", 0.7513, 0.7496, 0.0921], ["Ge", 0.1394, 0.3782, 0.0451], ["Sn", 0.3874, 0.1377, 0.0417], ["Ge", 0.1132, 0.8827, 0.0451], ["Sn", 0.3842, 0.6546, 0.0404], ["Ge", 0.6138, 0.3928, 0.046], ["Sn", 0.885, 0.1345, 0.0512], ["Ge", 0.6407, 0.8806, 0.0468], ["Sn", 0.8761, 0.6189, 0.0433], ["Ge", 0.0338, 0.2331, 0.0028], ["Ge", 0.2242, 0.0257, 0.004], ["Ge", 0.9731, 0.7775, 0.9979], ["Ge", 0.2647, 0.5028, 0.9995], ["Ge", 0.4867, 0.2993, 0.9939], ["Ge", 0.7791, 0.9921, 0.0029], ["Ge", 0.5495, 0.7565, 0.9943], ["Ge", 0.7194, 0.5192, 0.996], ["O", 0.7614, 0.313, 0.5015], ["O", 0.2945, 0.7655, 0.9059], ["Zr", 0.4661, 0.5105, 0.8415], ["Mg", 0.9684, 0.3406, 0.9124], ["O", 0.9705, 0.6768, 0.7847], ["Zr", 0.8155, 0.7883, 0.77], ["O", 0.1346, 0.1335, 0.9742], ["O", 0.3647, 0.6284, 0.7322], ["Mg", 0.5836, 0.4615, 0.6315], ["O", 0.5082, 0.0512, 0.9205], ["Mg", 0.3601, 0.7656, 0.7757], ["O", 0.7165, 0.356, 0.6403], ["O", 0.7255, 0.5738, 0.6538], ["O", 0.1853, 0.4719, 0.5667], ["O", 0.7466, 0.6519, 0.804], ["O", 0.102, 0.2667, 0.7274], ["Mg", 0.2035, 0.1627, 0.9148], ["Zr", 0.7333, 0.872, 0.5919], ["O", 0.9484, 0.0635, 0.7218], ["Mg", 0.8913, 0.714, 0.9007], ["O", 0.3999, 0.9445, 0.7887], ["O", 0.22, 0.2161, 0.8187], ["O", 0.5565, 0.5133, 0.4967], ["Zr", 0.6578, 0.9516, 0.9094], ["Zr", 0.2423, 0.6821, 0.686], ["O", 0.0849, 0.6901, 0.5857], ["O", 0.8579, 0.5502, 0.875], ["O", 0.7733, 0.3852, 0.8261], ["Zr", 0.3233, 0.0039, 0.7164], ["Zr", 0.0559, 0.5953, 0.5314], ["Zr", 0.5682, 0.0041, 0.817], ["O", 0.284, 0.1887, 0.5778], ["Zr", 0.0768, 0.7922, 0.8188], ["O", 0.5321, 0.8864, 0.8675], ["O", 0.5968, 0.7312, 0.7229], ["Zr", 0.8078, 0.4246, 0.6909], ["Mg", 0.5968, 0.6461, 0.774], ["O", 0.9422, 0.899, 0.7884], ["Mg", 0.435, 0.9308, 0.5508], ["O", 0.8168, 0.9733, 0.5489], ["O", 0.2048, 0.0747, 0.7594], ["Mg", 0.178, 0.0822, 0.5224], ["O", 0.7032, 0.2824, 0.7283], ["Mg", 0.7961, 0.1465, 0.7458], ["O", 0.5785, 0.2685, 0.9514], ["O", 0.6667, 0.1276, 0.4689], ["O", 0.2136, 0.7122, 0.7992], ["O", 0.9381, 0.4909, 0.5754], ["O", 0.6825, 0.0754, 0.8612], ["Zr", 0.6126, 0.6558, 0.5349], ["O", 0.7051, 0.0902, 0.6709], ["O", 0.3466, 0.2495, 0.9154], ["Mg", 0.1538, 0.6841, 0.919], ["O", 0.9347, 0.0845, 0.6369], ["O", 0.8043, 0.2001, 0.5739], ["O", 0.1265, 0.5788, 0.4643], ["O", 0.29, 0.8353, 0.7183], ["Zr", 0.4926, 0.2047, 0.8939], ["O", 0.7642, 0.8896, 0.7187], ["O", 0.6357, 0.6379, 0.9771], ["O", 0.2019, 0.5364, 0.9515], ["O", 0.0432, 0.0003, 0.4953], ["Zr", 0.7967, 0.2021, 0.6377], ["Zr", 0.2548, 0.2582, 0.7564], ["O", 0.0066, 0.7184, 0.95], ["Zr", 0.895, 0.5245, 0.8106], ["Mg", 0.5436, 0.0224, 0.642], ["Zr", 0.4181, 0.4722, 0.7356], ["O", 0.4727, 0.672, 0.8138], ["O", 0.3164, 0.4712, 0.8671], ["Mg", 0.0551, 0.1534, 0.677], ["Mg", 0.9961, 0.6411, 0.7131], ["O", 0.2914, 0.3739, 0.7042], ["O", 0.0582, 0.4648, 0.8167], ["O", 0.2188, 0.0658, 0.6727], ["Mg", 0.7924, 0.5561, 0.5959], ["O", 0.5069, 0.766, 0.5604], ["Mg", 0.3081, 0.532, 0.6064], ["Mg", 0.9056, 0.3336, 0.5387], ["O", 0.8484, 0.8437, 0.6381], ["O", 0.205, 0.2344, 0.4982], ["O", 0.293, 0.9482, 0.9659], ["Zr", 0.6789, 0.1134, 0.5392], ["Mg", 0.0182, 0.8139, 0.6221], ["Mg", 0.9519, 0.0696, 0.5763], ["O", 0.5601, 0.3592, 0.8659], ["Zr", 0.2862, 0.0521, 0.8231], ["O", 0.8335, 0.4692, 0.7519], ["O", 0.7364, 0.0624, 0.9561], ["O", 0.1205, 0.2971, 0.6379], ["O", 0.5361, 0.8415, 0.9495], ["Mg", 0.8539, 0.9797, 0.6789], ["O", 0.9057, 0.2859, 0.6786], ["Mg", 0.0505, 0.5513, 0.6183], ["Zr", 0.38, 0.902, 0.9147], ["O", 0.8136, 0.2861, 0.8958], ["Mg", 0.4591, 0.7911, 0.6202], ["O", 0.4509, 0.1281, 0.8368], ["O", 0.8693, 0.8829, 0.981], ["Mg", 0.9409, 0.876, 0.5233], ["Zr", 0.715, 0.4473, 0.8852], ["Mg", 0.5686, 0.1584, 0.7173], ["Mg", 0.1766, 0.837, 0.5541], ["Mg", 0.4409, 0.2533, 0.5854], ["Zr", 0.0205, 0.0548, 0.7776], ["Mg", 0.1771, 0.5522, 0.7842], ["O", 0.5989, 0.5789, 0.875], ["O", 0.208, 0.7171, 0.5135], ["O", 0.9626, 0.5076, 0.672], ["O", 0.8425, 0.6896, 0.7187], ["O", 0.1288, 0.9628, 0.8214], ["Mg", 0.7586, 0.2453, 0.9511], ["Zr", 0.1587, 0.3031, 0.5769], ["Mg", 0.2759, 0.4044, 0.9207], ["O", 0.2783, 0.9563, 0.535], ["Zr", 0.7162, 0.7355, 0.6798], ["O", 0.3501, 0.6783, 0.6368], ["Mg", 0.6041, 0.9106, 0.7351], ["O", 0.4941, 0.9966, 0.7012], ["Zr", 0.1127, 0.4082, 0.6883], ["O", 0.6416, 0.0738, 0.7656], ["O", 0.932, 0.2802, 0.9666], ["O", 0.455, 0.1738, 0.6397], ["Mg", 0.6274, 0.7416, 0.8507], ["O", 0.3745, 0.4028, 0.9772], ["O", 0.7458, 0.4408, 0.9502], ["O", 0.6262, 0.0194, 0.5871], ["O", 0.5485, 0.9885, 0.5091], ["O", 0.7518, 0.8143, 0.8905], ["O", 0.8656, 0.8895, 0.4642], ["O", 0.4247, 0.4083, 0.6103], ["O", 0.1368, 0.5577, 0.7263], ["O", 0.5172, 0.4312, 0.6886], ["O", 0.4082, 0.9453, 0.6121], ["O", 0.0291, 0.2125, 0.5544], ["O", 0.0417, 0.7289, 0.872], ["O", 0.4011, 0.1893, 0.7351], ["Mg", 0.6918, 0.3874, 0.774], ["O", 0.3852, 0.3738, 0.4701], ["O", 0.6807, 0.7348, 0.4869], ["O", 0.3, 0.4205, 0.7841], ["Mg", 0.4059, 0.3179, 0.6638], ["O", 0.1274, 0.315, 0.899], ["O", 0.2753, 0.0264, 0.8843], ["Mg", 0.6235, 0.3865, 0.5304], ["O", 0.9567, 0.712, 0.5118], ["O", 0.6446, 0.508, 0.5716], ["Mg", 0.3114, 0.076, 0.6222], ["O", 0.0824, 0.7437, 0.6736], ["O", 0.5641, 0.2382, 0.5467], ["O", 0.04, 0.9205, 0.5748], ["O", 0.5481, 0.4758, 0.7803], ["Mg", 0.1844, 0.3698, 0.8433], ["O", 0.1923, 0.5261, 0.6502], ["O", 0.987, 0.4375, 0.4976], ["O", 0.6159, 0.834, 0.6392], ["O", 0.8944, 0.1528, 0.7989], ["O", 0.7496, 0.7114, 0.5706], ["Mg", 0.7937, 0.2075, 0.8436], ["O", 0.6527, 0.8535, 0.7943]]}, "structure_after_r2scan": {"lattice_angstrom": [[11.592, 0.0, 0.0], [0.0, 11.592, 0.0], [0.0, 0.0, 32.4]], "sites_fractional": [["Ge", 0.9833, 0.9741, 0.4461], ["Ge", 0.2666, 0.273, 0.4527], ["Ge", 0.016, 0.4759, 0.4432], ["Ge", 0.2006, 0.7131, 0.458], ["Ge", 0.5491, 0.0128, 0.4526], ["Ge", 0.7319, 0.253, 0.4496], ["Ge", 0.4793, 0.4711, 0.4479], ["Ge", 0.7656, 0.7734, 0.4468], ["Ge", 0.1418, 0.3657, 0.3993], ["Sn", 0.3767, 0.1129, 0.4118], ["Ge", 0.1139, 0.8555, 0.4052], ["Sn", 0.374, 0.6385, 0.4106], ["Ge", 0.6118, 0.3676, 0.4015], ["Sn", 0.8849, 0.1397, 0.406], ["Ge", 0.6378, 0.8808, 0.4012], ["Sn", 0.8706, 0.6121, 0.4066], ["Ge", 0.0104, 0.2565, 0.3557], ["Ge", 0.2438, 0.9878, 0.3616], ["Ge", 0.9954, 0.7425, 0.3572], ["Ge", 0.2536, 0.5057, 0.3585], ["Ge", 0.4936, 0.2414, 0.3579], ["Ge", 0.7544, 0.0071, 0.3575], ["Ge", 0.5057, 0.7586, 0.3593], ["Ge", 0.7396, 0.4914, 0.3581], ["Ge", 0.125, 0.125, 0.3145], ["Ge", 0.375, 0.375, 0.3145], ["Ge", 0.125, 0.625, 0.3145], ["Ge", 0.375, 0.875, 0.3145], ["Ge", 0.625, 0.125, 0.3145], ["Ge", 0.875, 0.375, 0.3145], ["Ge", 0.625, 0.625, 0.3145], ["Ge", 0.875, 0.875, 0.3145], ["Ge", 0.0041, 0.9959, 0.2713], ["Ge", 0.2459, 0.2541, 0.2713], ["Ge", 0.0041, 0.4959, 0.2713], ["Ge", 0.2459, 0.7541, 0.2713], ["Ge", 0.5041, 0.9959, 0.2713], ["Ge", 0.7459, 0.2541, 0.2713], ["Ge", 0.5041, 0.4959, 0.2713], ["Ge", 0.7459, 0.7541, 0.2713], ["Ge", 0.125, 0.375, 0.2251], ["Sn", 0.375, 0.125, 0.2251], ["Ge", 0.125, 0.875, 0.2251], ["Sn", 0.375, 0.625, 0.2251], ["Ge", 0.625, 0.375, 0.2251], ["Sn", 0.875, 0.125, 0.2251], ["Ge", 0.625, 0.875, 0.2251], ["Sn", 0.875, 0.625, 0.2251], ["Ge", 0.0041, 0.2541, 0.1789], ["Ge", 0.2459, 0.9959, 0.1789], ["Ge", 0.0041, 0.7541, 0.1789], ["Ge", 0.2459, 0.4959, 0.1789], ["Ge", 0.5041, 0.2541, 0.1789], ["Ge", 0.7459, 0.9959, 0.1789], ["Ge", 0.5041, 0.7541, 0.1789], ["Ge", 0.7459, 0.4959, 0.1789], ["Ge", 0.125, 0.125, 0.1356], ["Ge", 0.375, 0.375, 0.1356], ["Ge", 0.125, 0.625, 0.1356], ["Ge", 0.375, 0.875, 0.1356], ["Ge", 0.625, 0.125, 0.1356], ["Ge", 0.875, 0.375, 0.1356], ["Ge", 0.625, 0.625, 0.1356], ["Ge", 0.875, 0.875, 0.1356], ["Ge", 0.0021, 0.9944, 0.0953], ["Ge", 0.2531, 0.2511, 0.0919], ["Ge", 0.0073, 0.4909, 0.0906], ["Ge", 0.2428, 0.7595, 0.0901], ["Ge", 0.5056, 0.9965, 0.0901], ["Ge", 0.7394, 0.2613, 0.0913], ["Ge", 0.4944, 0.508, 0.0915], ["Ge", 0.7512, 0.748, 0.0924], ["Ge", 0.1363, 0.3722, 0.0452], ["Sn", 0.3839, 0.1325, 0.0412], ["Ge", 0.1115, 0.8787, 0.0458], ["Sn", 0.3799, 0.647, 0.0398], ["Ge", 0.6128, 0.3868, 0.0465], ["Sn", 0.8807, 0.129, 0.0506], ["Ge", 0.6372, 0.8761, 0.0474], ["Sn", 0.8739, 0.6143, 0.0433], ["Ge", 0.03, 0.2264, 0.0027], ["Ge", 0.2213, 0.0189, 0.0045], ["Ge", 0.9724, 0.7713, 0.9991], ["Ge", 0.2627, 0.4922, 0.9996], ["Ge", 0.485, 0.2929, 0.9948], ["Ge", 0.7763, 0.984, 0.0033], ["Ge", 0.5465, 0.7489, 0.9958], ["Ge", 0.7167, 0.5118, 0.997], ["O", 0.751, 0.3122, 0.4997], ["O", 0.2899, 0.7528, 0.9073], ["Zr", 0.458, 0.4981, 0.8421], ["Mg", 0.9616, 0.3325, 0.9109], ["O", 0.9515, 0.6658, 0.7883], ["Zr", 0.8016, 0.7746, 0.77], ["O", 0.1313, 0.1268, 0.9751], ["O", 0.3463, 0.6088, 0.7323], ["Mg", 0.565, 0.4463, 0.6307], ["O", 0.5014, 0.0397, 0.9223], ["Mg", 0.346, 0.7497, 0.7752], ["O", 0.7011, 0.3439, 0.6397], ["O", 0.7078, 0.5622, 0.6545], ["O", 0.1654, 0.4629, 0.566], ["O", 0.7301, 0.6382, 0.8039], ["O", 0.0848, 0.2522, 0.7253], ["Mg", 0.1959, 0.1508, 0.914], ["Zr", 0.7163, 0.8566, 0.5913], ["O", 0.9318, 0.051, 0.7219], ["Mg", 0.8843, 0.7007, 0.9012], ["O", 0.3892, 0.9316, 0.7887], ["O", 0.2058, 0.2013, 0.8178], ["O", 0.5522, 0.5037, 0.4947], ["Zr", 0.6497, 0.94, 0.9101], ["Zr", 0.2284, 0.6674, 0.685], ["O", 0.0633, 0.6776, 0.5836], ["O", 0.8495, 0.5364, 0.8752], ["O", 0.7592, 0.372, 0.8264], ["Zr", 0.3093, 0.9891, 0.7155], ["Zr", 0.0416, 0.5922, 0.5284], ["Zr", 0.5559, 0.9912, 0.8174], ["O", 0.264, 0.169, 0.5741], ["Zr", 0.063, 0.7794, 0.8193], ["O", 0.5232, 0.8743, 0.8685], ["O", 0.5827, 0.7192, 0.7237], ["Zr", 0.7919, 0.4132, 0.69], ["Mg", 0.5822, 0.6291, 0.7736], ["O", 0.9293, 0.8859, 0.7878], ["Mg", 0.4342, 0.922, 0.5501], ["O", 0.8046, 0.9597, 0.55], ["O", 0.1912, 0.0589, 0.7586], ["Mg", 0.1835, 0.076, 0.52], ["O", 0.6893, 0.2671, 0.7276], ["Mg", 0.7825, 0.1326, 0.7468], ["O", 0.5741, 0.2573, 0.9523], ["O", 0.6609, 0.1207, 0.4679], ["O", 0.1973, 0.6992, 0.7978], ["O", 0.9185, 0.4805, 0.5715], ["O", 0.6699, 0.0646, 0.862], ["Zr", 0.604, 0.6445, 0.5336], ["O", 0.6895, 0.0749, 0.6666], ["O", 0.3393, 0.2364, 0.9171], ["Mg", 0.1481, 0.6728, 0.9194], ["O", 0.9215, 0.0729, 0.6364], ["O", 0.7846, 0.1834, 0.5734], ["O", 0.1226, 0.5778, 0.4615], ["O", 0.2798, 0.8205, 0.7175], ["Zr", 0.4846, 0.1917, 0.8944], ["O", 0.749, 0.8771, 0.7183], ["O", 0.6348, 0.6321, 0.979], ["O", 0.1972, 0.5233, 0.9518], ["O", 0.0415, 0.9922, 0.4955], ["Zr", 0.7834, 0.1906, 0.6366], ["Zr", 0.2365, 0.2431, 0.7547], ["O", 0.0028, 0.7089, 0.9515], ["Zr", 0.8813, 0.5107, 0.8098], ["Mg", 0.5259, 0.0085, 0.6407], ["Zr", 0.4012, 0.4527, 0.7354], ["O", 0.4593, 0.6571, 0.8135], ["O", 0.3088, 0.4569, 0.8668], ["Mg", 0.0393, 0.1384, 0.6768], ["Mg", 0.9803, 0.6312, 0.7058], ["O", 0.2715, 0.36, 0.703], ["O", 0.0442, 0.4515, 0.8159], ["O", 0.2039, 0.0531, 0.6724], ["Mg", 0.7767, 0.5423, 0.5966], ["O", 0.5003, 0.7551, 0.5597], ["Mg", 0.2919, 0.517, 0.6056], ["Mg", 0.8944, 0.335, 0.5351], ["O", 0.8331, 0.8304, 0.6372], ["O", 0.1955, 0.2335, 0.4973], ["O", 0.2856, 0.9376, 0.9665], ["Zr", 0.6639, 0.0969, 0.5381], ["Mg", 0.0045, 0.8027, 0.6202], ["Mg", 0.9396, 0.0616, 0.5755], ["O", 0.551, 0.3458, 0.8674], ["Zr", 0.2738, 0.0392, 0.8224], ["O", 0.8171, 0.4556, 0.7513], ["O", 0.7329, 0.0509, 0.9561], ["O", 0.1085, 0.2873, 0.6347], ["O", 0.5301, 0.8313, 0.9507], ["Mg", 0.8381, 0.9673, 0.678], ["O", 0.8931, 0.2773, 0.6772], ["Mg", 0.0376, 0.5312, 0.6133], ["Zr", 0.3724, 0.8914, 0.915], ["O", 0.8059, 0.2743, 0.8963], ["Mg", 0.4441, 0.7757, 0.6189], ["O", 0.4388, 0.1147, 0.8381], ["O", 0.8675, 0.875, 0.9826], ["Mg", 0.9322, 0.8684, 0.523], ["Zr", 0.7064, 0.4349, 0.8858], ["Mg", 0.5533, 0.1471, 0.7175], ["Mg", 0.1733, 0.8379, 0.5523], ["Mg", 0.4233, 0.2369, 0.5828], ["Zr", 0.0067, 0.0408, 0.7777], ["Mg", 0.16, 0.5393, 0.7816], ["O", 0.5905, 0.5664, 0.8755], ["O", 0.1921, 0.7151, 0.5123], ["O", 0.9446, 0.4964, 0.6677], ["O", 0.8295, 0.6767, 0.7187], ["O", 0.116, 0.9504, 0.8218], ["Mg", 0.7543, 0.2346, 0.9519], ["Zr", 0.1438, 0.2918, 0.5734], ["Mg", 0.2673, 0.3908, 0.9202], ["O", 0.2801, 0.9471, 0.5302], ["Zr", 0.7004, 0.7246, 0.6801], ["O", 0.3381, 0.6609, 0.6363], ["Mg", 0.5892, 0.8992, 0.7354], ["O", 0.4801, 0.9856, 0.7006], ["Zr", 0.0936, 0.3945, 0.686], ["O", 0.6264, 0.0615, 0.7657], ["O", 0.9301, 0.273, 0.9658], ["O", 0.4343, 0.1584, 0.6371], ["Mg", 0.6202, 0.729, 0.8506], ["O", 0.3733, 0.3942, 0.9777], ["O", 0.7403, 0.4322, 0.9513], ["O", 0.5989, 0.997, 0.5827], ["O", 0.5416, 0.9749, 0.5049], ["O", 0.7441, 0.8025, 0.8914], ["O", 0.8573, 0.8909, 0.4641], ["O", 0.4052, 0.391, 0.6083], ["O", 0.115, 0.5458, 0.7242], ["O", 0.4974, 0.413, 0.6875], ["O", 0.3862, 0.9277, 0.6112], ["O", 0.0082, 0.2105, 0.5528], ["O", 0.0353, 0.7166, 0.8733], ["O", 0.386, 0.1791, 0.7345], ["Mg", 0.6779, 0.3717, 0.7739], ["O", 0.3761, 0.3727, 0.4688], ["O", 0.6726, 0.7308, 0.4865], ["O", 0.2788, 0.4042, 0.783], ["Mg", 0.3843, 0.302, 0.6621], ["O", 0.1205, 0.3031, 0.898], ["O", 0.2655, 0.0128, 0.8841], ["Mg", 0.6104, 0.3743, 0.5298], ["O", 0.9398, 0.7051, 0.5075], ["O", 0.6279, 0.4965, 0.5715], ["Mg", 0.2927, 0.0615, 0.621], ["O", 0.0731, 0.7377, 0.6716], ["O", 0.5503, 0.2243, 0.545], ["O", 0.0337, 0.9132, 0.5741], ["O", 0.5324, 0.4588, 0.7803], ["Mg", 0.1766, 0.3584, 0.8413], ["O", 0.1748, 0.5145, 0.6488], ["O", 0.9811, 0.4346, 0.4939], ["O", 0.5999, 0.8207, 0.639], ["O", 0.881, 0.1386, 0.7996], ["O", 0.739, 0.6975, 0.5701], ["Mg", 0.7818, 0.1953, 0.8443], ["O", 0.6421, 0.8434, 0.7952]]}, "definitions": "The barrier for holes is the channel's valence edge less the insulator's, and that for electrons is the insulator's conduction edge less the channel's. By our own rule, the glass's valence edge passes over one filled level for every 20 anions, which in oxides usually puts it 0.2 to 0.7 eV under the highest, and with nitrogen can put it further. Its conduction edge passes over up to as many empty levels that are spread over fewer than ten atoms.", "notes_on_the_results": {"caveats": ["The channel has next to no gap in this calculation, and any that the real one has would lower the barrier for electrons."]}, "run_times": ["r²SCAN and HSE06 on the channel's crystal in our DFT code (8 atoms): 55 s on 16 vCPUs (Intel Xeon).", "melt, quench and vibrations of the glass with PET-MAD, 6 runs (113 atoms): 1,947 to 2,046 s each on 4 vCPUs (AMD EPYC).", "r²SCAN relaxation of the glass in our DFT code, 6 runs (113 atoms): 136 to 338 s each on 16 vCPUs (AMD EPYC, Intel Xeon).", "levels of the glass in our DFT code, once with HSE06 and twice with dielectric-dependent PBE0, 6 runs (113 atoms): 216 to 600 s each on 16 vCPUs (AMD EPYC, Intel Xeon).", "melt and quench of the insulator on the channel with PET-MAD, 10 runs (248 atoms): 419 to 1,731 s each on 16 vCPUs (AMD EPYC, Intel Xeon).", "r²SCAN relaxation of the stack in our DFT code, 10 runs (248 atoms): 406 to 639 s each on 16 vCPUs (Intel Xeon)."]}